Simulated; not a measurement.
{"formula": "BaCaAuSb", "space_group": "F-43m", "property": "dielectric response", "method": {"name": "r²SCAN perturbation theory for the field, and r²SCAN+rVV10 finite displacements for the vibrations, at 0 K", "program": "dft"}, "notes": ["In our tests on crystals that have gaps under 1.5 eV and no Pb or Bi, the electronic permittivity was up to 40% off.", "The indices and the reflectance, at normal incidence, hold well below the gap and above the vibrations, and the polarisability is by Clausius and Mossotti's relation.", "The listed frequencies are harmonic, at Γ and transverse, with each degenerate set given once. Stability away from Γ wasn't calculated.", "The static permittivity is for a cell that keeps its shape, so it leaves out any part from a piezoelectric strain.", "The values leave out spin–orbit coupling.", "The remaining notes are on the crystal's structure and ground state.", "Without spin–orbit coupling, a narrow gap in r²SCAN+rVV10 of a compound of Sb, Te, Hg or Tl can be too wide as well as too narrow."], "caution": "Some of these results are doubtful; see the notes after them.", "values": {"static_permittivity": 32.8, "electronic_permittivity": 19.3, "ionic_permittivity": 13.6, "refractive_index": 4.39, "principal_refractive_indices": [4.388, 4.388, 4.388], "birefringence": 0.0, "reflectance_below_the_gap": 0.395, "electronic_polarisability_Å3_per_formula_unit": 24.9, "static_permittivity_tensor": [[32.8, 0, 0], [0, 32.8, 0], [0, 0, 32.8]], "electronic_permittivity_tensor": [[19.3, 0, 0], [0, 19.3, 0], [0, 0, 19.3]], "born_charges_e": [{"site": "Ba", "mean": 2.83}, {"site": "Ca", "mean": 2.83}, {"site": "Au", "mean": -0.95}, {"site": "Sb", "mean": -4.72}], "infrared_active_frequencies_cm-1": [46, 116, 132], "permittivity_that_each_adds": [1.39, 8.95, 3.25], "other_optical_frequencies_cm-1": [], "highest_polar_longitudinal_frequency_cm-1": 157}, "structure": {"cell": {"a": 7.86}, "sites": [["Ba", "4a", 0, 0, 0], ["Ca", "4b", 0.5, 0.5, 0.5], ["Au", "4c", 0.25, 0.25, 0.25], ["Sb", "4d", 0.75, 0.75, 0.75]], "relaxed_in": "r²SCAN+rVV10", "starting_structure": "a calculated one from the Alexandria database"}, "ground_state": {"method": "r²SCAN+rVV10", "program": "dft", "energy_above_hull_meV_per_atom": 87, "magnetic_order": "none"}, "notes_on_the_results": {"notes": ["The least direct gap is only 1.15 eV in r²SCAN+rVV10, whose gaps are usually too narrow, so the electronic permittivity and the figures that grow with it may be too large. In our tests r²SCAN's ε∞ was 7% above measurement in GaAs, but 29% in Cu₂O, whose band edge has d states.", "Of the 13.6 that the ions add to the mean permittivity, 8.95 comes from the vibration at 116 cm⁻¹ (kinetic energy 55% Sb and 43% Ba), 3.25 from that at 132 cm⁻¹ (82% Ca and 15% Ba) and 1.39 from that at 46 cm⁻¹ (60% Au, 18% Sb and 14% Ba). The polar vibrations' mean frequency, weighted by what each adds and taken over inverse squares, is 95 cm⁻¹.", "The lowest optical vibration's kinetic energy is 60% Au, 18% Sb and 14% Ba, and the highest one's 82% Ca and 15% Ba."], "on_the_method": {"known_error": "In our tests against measurements, in r²SCAN, electronic permittivities over 5, in transition metals' compounds, were typically 16% too high (12 crystals), and static ones from 20 to 40 were 16% off (20, mostly measured at room temperature)."}}, "run_times": {"this_property": ["r²SCAN+rVV10 finite-difference Γ-point phonons with their ground state (4 atoms, 6×6×6 k-mesh): 47 s on 4 vCPUs (Intel Xeon).", "r²SCAN DFPT permittivity and Born charges with their ground state (4 atoms, 6×6×6 k-mesh, 14×14×14 k-mesh for the density and further k-points of its own for the field's response): 4.2 min on 4 vCPUs (Intel Xeon).", "Together these used 20 vCPU-minutes."]}}